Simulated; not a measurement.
{"film": "amorphous In–Ga–Zn oxide (In:Ga:Zn = 3:2:1)", "defect": "one added O", "series": "Added O atoms in amorphous In–Ga–Zn oxide (In:Ga:Zn = 3:2:1), from site to site", "method": "Plane-wave PAW DFT in our DFT code, at the one k-point (¼, ¼, ¼) and at the film's own fixed lattice. r²SCAN found the structures, with the middle of a smooth cutoff at 330 eV in the searches and then at 540 eV. HSE06, DD-PBE0 and HISS are single points at those structures, at 510 eV. DD-PBE0 has 1/ε∞ = 0.267 of exact exchange, by the film's calculated ε∞, and HISS is a double range-separated hybrid. An even number of electrons was relaxed without spin, and then tested for a lower magnetic state in r²SCAN, but in the hybrids only at a peroxide's saddles with a narrow gap. \"HSE06, relaxed\" is no single point, but has each structure converged again in HSE06. At each charge DFT relaxed starting structures about the site. Where a first round of those gave a form of the wanted sort, with an even number of electrons, a learned potential proposed more. The lowest form of that sort was taken, which needn't be the lowest in the cell. Where hops were searched, it then settled, step by step, into any lower minimum that it reaches with its charge kept, either over less than 0.2 eV or, if that minimum is no hop away, by a way no higher than its lowest hop. The film wasn't annealed about it. At −2 the added O is an oxide ion like the rest, and is taken to be the one that is left over when all O are matched to the perfect film's sites by the least movement. At 0 two O are bonded, as a peroxide. The first starts lay within about 3.5 Å of the chosen O, and were followed wherever they relaxed to. The charge −1, which has one hole within 4.2 Å of the added O, was searched from their forms. A single hole counts as trapped if two atoms have at least 0.45 of its spin in r²SCAN, by Hirshfeld's moments. r²SCAN tends to spread a hole, and to distort the film too little about it. It may find none where a hybrid would, and the hybrids' single points may bind one too weakly. That, or a missed form, would make the correlation energy U too low. So a hole was also relaxed in HSE06 directly, with the metals pushed back from one O near the defect, and the spin set there. It began from r²SCAN's lowest minimum, or from the form with no hole, and r²SCAN's starts may include its result. In \"HSE06, relaxed\", levels and comparisons between sites take the lower of the two forms, unless that hole went over 4.2 Å away. Where it's over 0.1 eV the lower, those comparisons leave out the other methods' values that involve this charge, as a film's means always do. They leave out those values in every method where HSE06's hole didn't stay at the defect, and r²SCAN's lies over 0.2 eV above one that spread or went elsewhere. A formation energy has the Fermi level at the same method's conduction edge, counts O from ½O₂ at rest, and has Kumagai and Oba's correction for a charge's images. A level (q/q′) is the Fermi level at which those charges' lowest forms tie. Unless they say otherwise, levels are counted from the same method's conduction edge in the perfect cell, with its atoms at rest, so a positive one is in the band. The valence edge is that cell's highest filled level, and a level under it means that the holes would rather be in the band. Two charges' forms may lie at different places, and what is calculated from both then includes the energy of that move. The edges are from a 2×2×2 mesh through Γ. Electrons that spread over more than a quarter of the atoms are the band's, and give no value. Atoms' charges and spins, lengths and harmonic wavenumbers are r²SCAN's, the last with all but the defect's own atoms held. A free energy adds the ideal gases, those atoms' modes and an O₂'s spin states, less the chosen O's three modes for each O of the film that those atoms include or replace, and no other change in the film's vibrations or edges. To see whether the glass itself had relaxed, each of r²SCAN's forms was undone and relaxed, which can miss a gain. A form one hop away wasn't, and may include one. It's the end of a hop that was recorded, and others may end lower. In, Ga and Zn count as bonded to O, F or N within 2.65, 2.35 and 2.5 Å, and to Cl within 0.35 more. Two anions are bonded within 2.1 Å, or 2.3 with Cl. A metal's count of O leaves out an added O₂. Its bond to O is broken or made if it passes that length by 0.15 Å on both sides. Coordinates are in Å from the middle of the defect's anions, or from the O that has most of a lone hole, as are a form's distances to the chosen site and to other forms. The film's change leaves out any atom that is added or taken out, with its bonds.", "film's_making": "The film is modelled by 8 cubic, periodic and stoichiometric cells of 174 atoms, with no surface and no hydrogen of their own. A learned potential cooled each from a melt, at 10 K/ps from 1,900 to 700 K, at no pressure. r²SCAN relaxed the cells to zero pressure, though a cube keeps a shear stress of about 1 GPa, and aged them: it put a vacancy (neutral, and +2) or a proton at each O, or a hydride beside each metal atom, relaxed, undid that and relaxed again, and kept any form that was over 0.04 eV lower with no O–O or metal–metal bond. A wider search can still find lower ones. A sputtered or ALD film isn't made so, and its structure may differ.", "known_errors": "At 30 sites of ten such defects in three compositions, r²SCAN's search was repeated with up to twice the starts and other random shakes. Of their 55 forms, 51 kept their energy within 0.05 eV. The other four differed by 0.3 to 0.5 eV (20 to 35% of r²SCAN's mean gap), two each way, so a search can miss a lower form. In cells four times as large, relaxed again in r²SCAN at the lower cutoff and with no new search, 55 formation energies moved by 0.13 eV, and 39 levels by 0.12 (root mean squares; both about 9% of that gap). Those of charged added O, of two holes and of two trapped electrons moved by up to 0.5. At the same structures, 16 r²SCAN levels differed in VASP by 0.04 eV, and 47 formation energies by 0.08 (root mean squares; 3 and 6% of that gap). From each method's conduction edge, 27 two-electron levels of added O, and of N, F or Cl in an O's place, lay on average 0.60 eV higher in r²SCAN than in the RPA with G₀W₀'s edge, and 0.42 higher in HSE06 (20 and 14% of G₀W₀'s gap). DD-PBE0's and HISS's differed from the RPA's by 2 and 4% of it (root mean squares).", "lab_check": "No energy or level of this defect in an amorphous film was compared with a measurement, so those and their trends with composition are unchecked. We found no sound measured energy of a peroxide of In, Ga or Zn. In crystals, the enthalpies of making Li₂O₂, SrO₂ and BaO₂ from their metals' oxides and O₂ were compared with measured ones, at 298 K and with r²SCAN's harmonic modes. HSE06's were too high by 0.29 eV for each added O (a root mean square; 49% of their size), which misses our bar of 0.2 eV, DD-PBE0's by 49%, HISS's by 41% and r²SCAN's by 27%. HSE06's changes between metals were off by 17% of the measured changes, within our bar of 50%. HSE06's gap of amorphous InGaZnO₄ is 21% under measured ones, and DD-PBE0's and HISS's are 8 to 9% over.", "cell": {"atoms": "In36 Ga24 Zn12 O102", "side_Å": 12.98, "film's_density_g/cm³": 6.15}, "site": "cell 5, site 109, an O that was chosen at random, apart from its cell's others", "cell's_gap_eV": {"r²SCAN": 1.36, "HSE06": 2.47, "DD-PBE0": 3.33, "HISS": 3.4, "HSE06, relaxed": 2.52}, "calculated_static_permittivity_in_the_correction": 14.0, "charges": [{"charge": "0", "starting_structures": "42", "it_is": "a peroxide ion", "bonds": ["O–O at 1.466 Å"], "its_anions": [{"atom": "O", "its_metals_(and_how_many_O_each_has)": "Ga at 1.91 Å (4 O), In at 2.16 Å (6 O)", "Bader_charge_e": -0.73}, {"atom": "O", "its_metals_(and_how_many_O_each_has)": "Zn at 1.98 Å (6 O), Ga at 2.01 Å (5 O)", "Bader_charge_e": -0.69}], "from_the_chosen_site_Å": 0.26, "film's_change": {"furthest_move": "O by 0.64 Å", "move_over_0.5_Å": "1 O", "bonds_broken": "1 Ga–O and 1 Zn–O"}, "atoms_within_3.5_Å_xyz": "O -0.53 -0.26 -0.43; O 0.53 0.26 0.43; Ga -0.79 0.97 -1.87; Zn 2.08 0.81 -0.67; Ga -0.30 1.28 1.95; In -1.95 -1.24 0.86; O -0.61 -0.62 2.50; O 0.75 1.95 -1.92; O -0.83 2.68 0.83; O 1.89 -0.63 -2.38; O -2.88 0.57 1.33; Ga 0.91 -1.67 2.73; O -1.04 -0.31 -3.15; O 1.50 -2.68 1.33; O 1.39 1.58 2.72; O 3.43 -0.39 0.30", "its_own_atoms'_wavenumbers_cm⁻¹": [910, 576, 510, 305, 284, 246], "formation_energy_eV": {"r²SCAN": 0.7, "HSE06": 0.82, "DD-PBE0": 0.79, "HISS": 0.63, "HSE06, relaxed": 0.81}, "to_add_for_a_free_energy_eV": {"against": "0.2 bar of O₂"}}, {"charge": "−1", "starting_structures": "8, of which 5 spread the hole over many atoms", "its_anions": [{"atom": "O", "its_metals_(and_how_many_O_each_has)": "Ga at 1.99 Å (6 O), Ga at 2.12 Å (5 O), In at 2.14 Å (5 O)", "Bader_charge_e": -1.1, "spin": 0.38}], "atoms_with_at_least_0.1_of_the_hole's_spin": [{"atom": "O", "its_metals_(and_how_many_O_each_has)": "In at 2.13 Å (5 O), In at 2.16 Å (5 O), In at 2.26 Å (6 O)", "Bader_charge_e": -0.97, "spin": 0.5, "is_the_defect's_own_atom": false}, {"atom": "O", "its_metals_(and_how_many_O_each_has)": "Ga at 1.99 Å (6 O), Ga at 2.12 Å (5 O), In at 2.14 Å (5 O)", "Bader_charge_e": -1.1, "spin": 0.38, "from_the_first_Å": 2.35, "is_the_defect's_own_atom": true}], "from_the_chosen_site_Å": 4.53, "film's_change": {"furthest_move": "O by 0.67 Å", "move_over_0.5_Å": "4 O", "bonds_broken": "1 In–O, 2 Ga–O and 1 Zn–O", "bonds_made": "3 In–O and 1 Ga–O"}, "atoms_within_3.5_Å_xyz": "O 0.00 0.00 0.00; Ga -0.20 0.46 1.93; Ga -0.48 1.84 -0.92; In 1.32 -0.61 -1.58; O 1.75 -1.54 0.33; O -0.41 2.42 0.85; O 0.61 1.27 -2.30; O -2.06 -0.11 1.77; O 1.62 1.04 2.28; O 0.11 -1.25 2.79; O -2.21 1.58 -1.53; In -3.33 0.82 0.30; O -1.17 -1.14 -3.03; In 2.92 -0.53 1.80; O -3.25 -0.93 -0.81", "formation_energy_eV": {"r²SCAN": 0.18, "HSE06": 0.46, "DD-PBE0": 0.09, "HISS": 0.07, "HSE06, relaxed": 0.41}, "of_which_the_images'_correction_in_r²SCAN_eV": 0.1, "the_hole_as_it_relaxed_in_HSE06_directly,_with_that_method's_lengths_and_spins": {"its_anions": [{"atom": "O", "its_metals_(and_how_many_O_each_has)": "Ga at 1.99 Å (6 O), Ga at 2.03 Å (5 O), In at 2.13 Å (5 O)", "spin": 0.26}], "atoms_with_at_least_0.1_of_the_hole's_spin": [{"atom": "O", "its_metals_(and_how_many_O_each_has)": "In at 2.16 Å (5 O), In at 2.19 Å (5 O), In at 2.30 Å (6 O)", "spin": 0.67, "is_the_defect's_own_atom": false}, {"atom": "O", "its_metals_(and_how_many_O_each_has)": "Ga at 1.99 Å (6 O), Ga at 2.03 Å (5 O), In at 2.13 Å (5 O)", "spin": 0.26, "from_the_first_Å": 2.34, "is_the_defect's_own_atom": true}], "from_the_chosen_site_Å": 4.47, "from_the_other_charges'_forms_Å": {"0": 4.7, "−2": 0.3}, "film's_change": {"furthest_move": "O by 0.68 Å", "move_over_0.5_Å": "4 O", "bonds_broken": "1 In–O, 2 Ga–O and 1 Zn–O", "bonds_made": "3 In–O and 1 Ga–O"}, "formation_energy_eV": {"HSE06, relaxed": 0.42}}}, {"charge": "−2", "starting_structures": "57", "it_is": "an oxide ion", "its_anions": [{"atom": "O", "its_metals_(and_how_many_O_each_has)": "Ga at 1.89 Å (4 O), Ga at 1.97 Å (6 O), In at 2.12 Å (5 O)", "Bader_charge_e": -1.31}], "from_the_chosen_site_Å": 4.76, "film's_change": {"furthest_move": "O by 0.70 Å", "move_over_0.5_Å": "6 O", "bonds_broken": "1 In–O, 3 Ga–O and 1 Zn–O", "bonds_made": "2 In–O and 1 Ga–O"}, "atoms_within_3.5_Å_xyz": "O 0.00 0.00 0.00; Ga -0.32 1.66 -0.84; Ga 0.00 0.46 1.92; In 1.53 -0.68 -1.30; O -0.19 2.50 0.83; O -1.90 -0.05 1.87; O 0.88 1.27 -2.19; O 2.16 -1.67 0.44; O -2.04 1.65 -1.53; O 1.83 1.05 2.21; O 0.31 -1.21 2.84; In -3.13 0.85 0.35; O -3.07 -0.88 -0.75; In -1.83 -2.35 -1.53; O -1.02 -1.09 -3.03", "its_own_atoms'_wavenumbers_cm⁻¹": [556, 538, 302], "formation_energy_eV": {"r²SCAN": -0.81, "HSE06": -0.93, "DD-PBE0": -1.69, "HISS": -1.92, "HSE06, relaxed": -1.01}, "of_which_the_images'_correction_in_r²SCAN_eV": 0.4, "to_add_for_a_free_energy_eV": {"against": "0.2 bar of O₂"}}], "between_the_charges'_forms_in_r²SCAN_Å": {"0 and −1": 4.7, "0 and −2": 5.0, "−1 and −2": 0.2}, "levels_from_the_conduction_edge_eV": {"(0/−2)": {"r²SCAN": -0.76, "HSE06": -0.87, "DD-PBE0": -1.24, "HISS": -1.28, "HSE06, relaxed": -0.91}, "(0/−1)": {"r²SCAN": -0.52, "HSE06": -0.36, "DD-PBE0": -0.7, "HISS": -0.56, "HSE06, relaxed": -0.4}, "(−1/−2)": {"r²SCAN": -0.99, "HSE06": -1.39, "DD-PBE0": -1.78, "HISS": -1.99, "HSE06, relaxed": -1.42}}, "those_levels_over_the_valence_edge_eV": {"(0/−2)": {"r²SCAN": 0.61, "HSE06": 1.59, "DD-PBE0": 2.09, "HISS": 2.13, "HSE06, relaxed": 1.61}, "(0/−1)": {"r²SCAN": 0.84, "HSE06": 2.11, "DD-PBE0": 2.63, "HISS": 2.84, "HSE06, relaxed": 2.13}, "(−1/−2)": {"r²SCAN": 0.37, "HSE06": 1.07, "DD-PBE0": 1.54, "HISS": 1.41, "HSE06, relaxed": 1.1}}, "correlation_energy_U,_the_second_electron's_level_less_the_first's_eV": {"r²SCAN": -0.47, "HSE06": -1.04, "DD-PBE0": -1.08, "HISS": -1.42, "HSE06, relaxed": -1.03}, "stablest_of_these_charges_at_the_conduction_edge,_before_any_hop": {"r²SCAN": "−2", "HSE06": "−2", "DD-PBE0": "−2", "HISS": "−2", "HSE06, relaxed": "−2"}, "those_methods_agree_on_it": true, "note_on_the_runs": "A run of rough relaxations has up to four, with the time of all and the steps of the longest.", "run_times": ["rough r²SCAN relaxations of a search, in our DFT code, 42 runs (174 to 175 atoms): 57 to 1,271 s each on 4 vCPUs (AMD EPYC, Intel Xeon).", "relaxations with a learned potential, and not DFT, 2 runs (175 atoms): 7 to 8 s each on one shared H100.", "r²SCAN relaxation and single point, in our DFT code, 6 runs (174 to 175 atoms): 168 to 416 s each on 8 vCPUs (AMD EPYC, Intel Xeon).", "single points in HSE06, DD-PBE0, HISS, with the search for lower states, in our DFT code, 4 runs (174 to 175 atoms): 41 to 140 s each on one H100.", "HSE06 relaxation and single point, in our DFT code, 4 runs (174 to 175 atoms): 24 to 61 s each on one H100.", "r²SCAN force constants by finite differences, in our DFT code, 3 runs (174 to 175 atoms): 209 to 747 s each on 8 vCPUs (AMD EPYC, Intel Xeon).", "HSE06 relaxation and single point, in our DFT code (175 atoms): 1,396 s on 16 vCPUs (Intel Xeon).", "the molecule O₂ in each method, in our DFT code (2 atoms): 291 s on 8 vCPUs (AMD EPYC).", "single points in r²SCAN, HSE06, DD-PBE0, HISS, with the search for lower states, in our DFT code (174 atoms): 139 s on one H100.", "single points in HSE06, with the search for lower states, in our DFT code (174 atoms): 41 s on one H100."]}